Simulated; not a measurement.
{"formula": "Tl2PaZr2Se6", "space_group": "C2/m", "property": "magnetic ordering temperature, exchange couplings and magnons", "method": {"name": "r²SCAN linear response, with a classical Monte Carlo", "program": "The DFT code and UppASD 6.0.2"}, "notes": ["The spins are turned slightly, with all the electrons free to relax, and the energy is mapped on E = −Σ J e·e over pairs of unit vectors, so a positive J favours parallel spins.", "The response is on a k-mesh of 324 points, with 122 empty bands and a smearing of 0.1 eV.", "The Curie–Weiss temperature is much rougher than an ordering temperature, and can have the wrong sign where couplings compete.", "The remaining notes are on the crystal's structure and ground state.", "Few compounds of Pa have been made, so a missing competing phase is likelier than usual.", "A partly filled 5f shell has several states in r²SCAN, and a calculation can end in one that is up to 0.1 eV per atom above the lowest, with another gap and another ranking of the magnetic orders. In our tests, r²SCAN's volumes for metals with moments on uranium, plutonium or americium ran from 6% too small to 15% too large.", "The ground state's moments on protactinium are the spins alone, without the orbital moments that spin–orbit coupling brings. The real moments on protactinium, and their order, may be quite different, and in many such metals they vanish.", "DFT can miss strong correlation in the 5f bands of protactinium, so the real states at the Fermi level may be quite different.", "r²SCAN+rVV10 can give a metal moments that are too large, or that the real one lacks, and can choose the wrong order."], "caution": "Some of these results are doubtful; see the notes after them.", "values": {"curie_temperature_K": null}, "structure": {"cell": {"a": 6.736, "b": 11.693, "c": 8.222, "beta": 105.41}, "sites": [["Tl", "4g", 0, 0.1633, 0], ["Pa", "2c", 0, 0, 0.5], ["Zr", "4h", 0, 0.3338, 0.5], ["Se", "4i", 0.2793, 0, 0.2938], ["Se", "8j", 0.2388, 0.1714, 0.7051]], "relaxed_in": "r²SCAN+rVV10", "starting_structure": "a calculated one from the Alexandria database"}, "ground_state": {"method": "r²SCAN+rVV10", "program": "dft", "energy_above_hull_meV_per_atom": 56, "magnetic_order": "ferromagnetic", "kind_of_order_is_decided_in_this_method": false}, "notes_on_the_results": {"notes": ["Because of the f moments of Pa, none of the figures below is given as a value.", "In this calculation it is a metal. Its spins are Pa 1.28 and Zr 0.81 μB, with what they induce around them. Spin–orbit coupling is left out, and the functional describes the f moments of Pa badly, so what follows may be far from the truth.", "The chief couplings in meV, each with the first atom's number of such neighbours: Pa–Zr +33.4 (6 at 3.89 Å), +9.4 (2 at 7.79 Å), +6.5 (4 at 7.79 Å); Zr–Zr +25.3 (3 at 3.89 Å), −7.9 (6 at 6.74 Å), +0.07 (2 at 9.92 Å), −0.07 (4 at 9.92 Å); Pa–Pa −6.2 (6 at 6.74 Å). They are chosen by strength, number and nearness, and the strongest left out is Pa–Pa +3.6 (2 at 11.69 Å).", "All of one atom's couplings add up to: Pa +205, Zr +142 meV. The model fades them out between 7 and 14 Å, and each sum is of the faded ones, though the chief couplings are given whole.", "In the model this order is stable against every small turn, so no spiral, canting or other order lies lower.", "In a classical Monte Carlo (UppASD) it orders at 289 K, against 641 K in mean field. In one direction its order has next to no stiffness, since its layers or chains are hardly coupled or since couplings cancel, and a lone layer or chain of such spins never quite orders. So the Monte Carlo's figure is only an estimate: the temperature at which the order spreads across the finite sample that was simulated, or across one of its layers. Whether and where the real crystal orders would depend on its anisotropy and on quantum fluctuations, which are left out. The Curie–Weiss temperature is +618 K.", "Magnons, by UppASD's linear spin-wave theory without anisotropy: their band is 667 meV wide, and the stiffness D of ħω = Dq² is 117 meV Å², the geometric mean of three principal values that run from 1.4 to 1100. That is an exchange stiffness A of 0.44 pJ/m. The higher magnons would be broadened by the electrons' spin flips.", "The remaining notes are on the crystal's structure and ground state.", "The magnetic order is undecided, since the lowest states are too close to rank with confidence.", "Spin–orbit coupling takes the ground state's density of states at the Fermi level from 0.27 to 0.33 per eV per atom."]}, "run_times": {"this_property": ["r²SCAN single point (11 atoms, 48 k-points, spin-polarised, light settings): 23 s on 4 vCPUs (Intel Xeon).", "r²SCAN single point with exchange couplings (11 atoms, 324 k-points, spin-polarised): 33 min on 32 vCPUs (Intel Xeon).", "UppASD, classical Heisenberg Monte Carlo temperature scan with the model's ground state and spin waves (3 spins and 153 couplings per cell, supercells of some thousands of spins): 37 s on 16 vCPUs (AMD EPYC).", "Together these used 18 vCPU-hours."]}}